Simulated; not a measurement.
{"formula": "Cu3Se2S", "space_group": "Cmcm", "property": "relaxed structure and formation energy", "method": {"name": "r²SCAN", "program": "dft", "known_error": "On compounds other than oxides and halides in our tests, it missed measured formation enthalpies by 0.06 eV per atom and volumes by 1.6% on average. Its competing phases and elements may have used any of our builds. Put on one zero, their energies agreed within 0.13 meV per atom in nine of ten, but about one magnetic run in fifty ended in another state."}, "notes": ["The hull is built from a list of measured and predicted phases of these elements, in the same method. Most of those were relaxed by a learned potential and then loosely by DFT, which in a few left the potential's cell as it was.", "In our tests the cohesive energies of 22 transition metals missed by 0.4 eV per atom on average, and a compound carries its elements' errors in proportion.", "The states at the Fermi level are averaged over about 0.1 eV.", "A label such as Cu1 counts that element's sites, in the structure's order.", "The formation energy is relative to fcc Cu, trigonal Se and orthorhombic S₈.", "Our list of phases has no other structure of this formula, so none was compared."], "values": {"formation_energy_eV_per_atom": -0.239, "energy_above_hull_meV_per_atom": 0, "cohesive_energy_eV_per_atom": 3.52, "band_gap_eV": 0.0, "states_at_fermi_level_per_eV_per_atom": 0.32, "unenhanced_sommerfeld_coefficient_mJ_per_K2_per_mol_of_atoms": 0.75, "density_g_per_cm3": 5.69, "volume_Å3_per_atom": 18.51, "magnetic_order": "none", "dimensions_of_bonding": 3, "is_polar": false, "nearest_neighbours_Å": {"Cu–S": 2.23, "Cu–Se": 2.37}, "neighbours": {"Cu1": "3 S (1 at 2.23 and 2 at 2.26 Å) and 2 Cu at 2.82 Å [CuS₃ trigonal plane]", "Cu2": "1 S at 2.30 Å, 3 Se (2 at 2.37 and 1 at 2.41 Å) and 1 Cu at 2.82 Å [CuSSe₃ tetrahedron, angles 97 to 116°]", "Se": "3 Cu (2 at 2.37 and 1 at 2.41 Å) and 1 Se at 2.39 Å", "S": "5 Cu (1 at 2.23, 2 at 2.26 and 2 at 2.30 Å)"}, "lowest_mixture_of_other_formulas": [{"formula": "CuSe", "space_group": "P-3m1", "share_of_atoms": 0.667, "formation_energy_eV_per_atom": -0.203, "structure_is_from": "our own calculations"}, {"formula": "CuS", "space_group": "R-3m", "share_of_atoms": 0.333, "formation_energy_eV_per_atom": -0.293, "structure_is_from": "our own calculations"}], "energy_above_that_mixture_meV_per_atom": -6}, "structure": {"cell": {"a": 3.835, "b": 6.832, "c": 16.954}, "sites": [["Cu", "4c", 0, 0.0954, 0.25], ["Cu", "8f", 0, 0.1558, 0.6176], ["Se", "8f", 0, 0.488, 0.5703], ["S", "4c", 0, 0.7691, 0.25]], "relaxed_in": "r²SCAN", "before_relaxation": {"source": "a calculated one from the Open Quantum Materials Database", "space_group": "Cmcm", "cell": {"a": 3.913, "b": 6.829, "c": 17.154}, "sites": [["Cu", "4c", 0, 0.1366, 0.25], ["Cu", "8f", 0, 0.1627, 0.6154], ["Se", "8f", 0, 0.496, 0.5705], ["S", "4c", 0, 0.8048, 0.25]]}}, "notes_on_the_results": {"notes": ["DFT reaches this structure both by itself and after a learned potential has taken the relaxation's first steps. No distortion of lower symmetry was looked for, except any that an order of spins or orbitals brings, so the crystal may be unstable against one.", "Through its 3 S, Cu1 shares corners with 12 Cu (Cu–S–Cu 77 to 122°). Through its 3 Se and 1 S, Cu2 shares corners with 10 Cu (Cu–S/Se–Cu 77 to 154°).", "The CuS in the mixture lies 8 meV per atom below a measured form, which is in space group P6_3/mmc (COD 9009723).", "The relaxed crystal is itself among the listed phases, one from OQMD.", "No lower state came from starting with parallel spins."]}, "run_times": {"relaxation_and_ground_state": ["The learned potential PET-MAD, first guess at the structure, which DFT may not use (12 atoms): 12 s on 4 vCPUs (Intel Xeon).", "r²SCAN single point, 6 runs (12 atoms): from 12 s (200 k-points, light settings) to 42 s (507 k-points) on 4 vCPUs, summing to 2.6 min.", "r²SCAN relaxation (12 atoms, 200 k-points, 6 steps): 25 s on 16 vCPUs (AMD EPYC).", "r²SCAN relaxation (12 atoms, 60 k-points, 6 steps): 24 s on 4 vCPUs (Intel Xeon 6975P-C).", "r²SCAN single point with band energies (12 atoms, 200 k-points, bands at 206 k-points): 34 s on 4 vCPUs (Intel Xeon 6975P-C).", "Together these used 22 vCPU-minutes."]}}